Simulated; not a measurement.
{"formula": "Ag2BiF6", "space_group": "C2/m", "property": "electric field gradients and quadrupole couplings", "method": {"name": "r²SCAN", "program": "dft", "known_error": "In our tests on 74 crystals, none a known magnet or with a U, 83 quadrupole couplings lay typically 10% from the measured ones, but small ones can be far off, and in four salts with nearly degenerate d orbitals Fe's Mössbauer splittings were mostly 1.6 to 3 times too large."}, "notes": ["The gradients are for atoms at rest. Vzz is the tensor's principal value of largest size. A coupling is the size of eQVzz/h, for the isotope's tabulated quadrupole moment Q (Stone, IAEA, INDC(NDS)-0833, 2021, and for Bi arXiv:2503.19488). A site's number counts its element's sites in the structure's order. The gradients are calculated with harder PAW data than usual, which can change the gradients at elements other than Bi by about a tenth.", "Spin–orbit coupling is left out, which can move the gradients at and beside Bi. In our tests it moved some heavy elements' by next to nothing, and Bi's in Bi₂Se₃ by over half.", "The gradients are those of the magnetic state, whose order, uneven filling of the orbitals or slight distortion can give a site a gradient or an asymmetry that the structure's symmetry forbids. Where it makes a site's atoms differ, the largest is given. An NQR line leaves out the hyperfine field of that order, which would split it.", "The remaining notes are on the crystal's structure and ground state.", "r²SCAN can choose the wrong magnetic order, or give one to a crystal that really has none."], "caution": "The crystal's structure or ground state is in some doubt; see the notes after the results.", "structure": {"cell": {"a": 12.197, "b": 4.108, "c": 7.295, "beta": 125.22}, "sites": [["Ag", "4i", 0.1752, 0, 0.6228], ["Bi", "2a", 0, 0, 0], ["F", "4i", 0.0265, 0, 0.7049], ["F", "4i", 0.2109, 0, 0.3397], ["F", "4i", 0.3804, 0, 0.9551]], "relaxed_in": "r²SCAN", "starting_structure": "a calculated one from the Alexandria database"}, "values": {"sites": {"Ag": {"Vzz_1e21_V_per_m2": -8.0, "asymmetry": 0.54}, "Bi": {"Vzz_1e21_V_per_m2": -11.3, "asymmetry": 0.15, "Vzz_axis": "at 14° to its shortest bond (to F)", "isotope": "209Bi", "quadrupole_coupling_size_MHz": 115, "highest_NQR_line_MHz": 19.2}, "F1": {"Vzz_1e21_V_per_m2": -9.1, "asymmetry": 0.69}, "F2": {"Vzz_1e21_V_per_m2": -2.66, "asymmetry": 0.79}, "F3": {"Vzz_1e21_V_per_m2": -5.82, "asymmetry": 0.16}}}, "ground_state": {"method": "r²SCAN", "program": "dft", "energy_above_hull_meV_per_atom": 70, "magnetic_order": "ferromagnetic", "kind_of_order_is_decided_in_this_method": false}, "notes_on_the_results": {"notes": ["By Löwdin's projections, Bi's p orbital along the axis of Vzz holds 0.42 electrons, and the two across it 0.41 each on average. These counts move charge from anions to cations, so they compare only between sites with like neighbours, and to about 0.03 electron. In our tests an imbalance of under 0.2 electron followed the gradient poorly.", "The remaining notes are on the crystal's structure and ground state.", "The magnetic order is undecided, since the lowest states are too close to rank with confidence.", "The gap depends on the order: in r²SCAN and on the same k-points, another state, with opposed spins and no net moment, has a gap that is 0.11 eV wider.", "Without a U, the gap in r²SCAN of a compound with moments on an open d shell can be several times too narrow."]}, "run_times": {"this_property": ["r²SCAN single point with electric field gradients (9 atoms, 300 k-points, spin-polarised, 800 eV cutoff): 22 s on 16 vCPUs (AMD EPYC).", "r²SCAN single point (9 atoms, 300 k-points, spin-polarised): 17 s on 16 vCPUs (AMD EPYC).", "Together these used 10 vCPU-minutes."]}}